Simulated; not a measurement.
{"formula": "LiInF4", "space_group": "Pbcn", "property": "electric field gradients and quadrupole couplings", "method": {"name": "r²SCAN", "program": "dft", "known_error": "In our tests on 74 crystals, 83 quadrupole couplings of various elements lay typically 10% from the measured ones, and within 25% four times in five, though small ones can be far off."}, "notes": ["The gradients are for atoms at rest. Vzz is the tensor's principal value of largest size. A coupling is the size of eQVzz/h, for the isotope's tabulated quadrupole moment Q (Stone, IAEA, INDC(NDS)-0833, 2021). A site's number counts its element's sites in the structure's order.", "Spin–orbit coupling is left out, which can move the gradients at and beside In. In our tests it moved some heavy elements' by next to nothing, and Bi's in Bi₂Se₃ by over half.", "The remaining notes are on the crystal's structure and ground state.", "The gap of a halide in r²SCAN is typically 25 to 35% too narrow, by our tests."], "structure": {"cell": {"a": 4.759, "b": 11.683, "c": 4.977}, "sites": [["Li", "4c", 0, 0.0551, 0.25], ["In", "4c", 0, 0.3322, 0.25], ["F", "8d", 0.2273, 0.1916, 0.0833], ["F", "8d", 0.2362, 0.0561, 0.5676]], "relaxed_in": "r²SCAN", "starting_structure": "a measured one from the Crystallography Open Database"}, "values": {"sites": {"Li": {"Vzz_1e21_V_per_m2": -0.06, "asymmetry": 0.71, "isotope": "7Li", "quadrupole_coupling_size_MHz": 0.058, "highest_NQR_line_MHz": 0.031}, "In": {"Vzz_1e21_V_per_m2": 5.94, "asymmetry": 0.63, "Vzz_axis": "towards a neighbouring F", "isotope": "115In", "quadrupole_coupling_size_MHz": 111, "highest_NQR_line_MHz": 17.9}, "F1": {"Vzz_1e21_V_per_m2": 10.1, "asymmetry": 0.48}, "F2": {"Vzz_1e21_V_per_m2": 9.81, "asymmetry": 0.18}}}, "ground_state": {"method": "r²SCAN", "program": "dft", "energy_above_hull_meV_per_atom": 0, "magnetic_order": "none"}, "notes_on_the_results": {"notes": ["By Löwdin's projections, In's p orbital along the axis of Vzz holds 0.31 electrons, and the two across it 0.32 each on average. These counts move charge from anions to cations, so they compare only between sites with like neighbours, and to about 0.03 electron. In our tests an imbalance of under 0.2 electron followed the gradient poorly."]}, "run_times": {"this_property": ["r²SCAN single point with electric field gradients (24 atoms, 128 k-points): 22 s on 4 vCPUs (AMD EPYC).", "r²SCAN single point (24 atoms, 128 k-points): 34 s on 4 vCPUs (AMD EPYC).", "Together these used 3.7 vCPU-minutes."]}}